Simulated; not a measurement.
{"formula": "Li2Pd3P", "space_group": "R-3m", "property": "electric field gradients and quadrupole couplings", "method": {"name": "r²SCAN", "program": "dft", "known_error": "In our tests on 74 crystals, 83 quadrupole couplings of various elements lay typically 10% from the measured ones, and within 25% four times in five, though small ones can be far off."}, "notes": ["The gradients are for atoms at rest. Vzz is the tensor's principal value of largest size."], "caution": "Some of these results are doubtful; see the notes after them.", "structure": {"cell": {"a": 5.415, "c": 10.739}, "sites": [["Li", "6c", 0, 0, 0.3752], ["Pd", "9d", 0.5, 0, 0.5], ["P", "3a", 0, 0, 0]], "relaxed_in": "r²SCAN", "starting_structure": "a calculated one from the Open Quantum Materials Database"}, "values": {"sites": {"Li": {"Vzz_1e21_V_per_m2": 0.0}, "Pd": {"Vzz_1e21_V_per_m2": null}, "P": {"Vzz_1e21_V_per_m2": -2.29, "asymmetry": 0.0}}}, "ground_state": {"method": "r²SCAN", "program": "dft", "energy_above_hull_meV_per_atom": 45, "magnetic_order": "none"}, "notes_on_the_results": {"notes": ["In 10²¹ V/m², Vzz comes out as −9.41 (asymmetry 0.41) at Pd. That isn't given as a value, since it's what is left of large parts that cancel, on which our codes have disagreed.", "At Li, Vzz is under 0.005 in size, and is counted as zero.", "At P, a coarser mesh of k-points may change the gradient by up to a quarter, or by 0.04 × 10²¹ V/m² where it is small.", "The remaining notes are on the crystal's structure and ground state.", "The crystal lies 45 meV per atom above another structure of this formula, one built by analogy with a form of Li₂Pd₃B, in space group P4_332."]}, "run_times": {"this_property": ["r²SCAN single point with electric field gradients (6 atoms, 17×17×17 k-mesh): 18 s on 16 vCPUs (Intel Xeon).", "r²SCAN single point with electric field gradients (6 atoms, 2,160 k-points): 17 s on 4 vCPUs (Intel Xeon).", "Together these used 5.9 vCPU-minutes."]}}